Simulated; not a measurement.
{"formula": "La2RhCu", "space_group": "Amm2", "property": "Bader charges", "method": {"name": "r²SCAN, with Bader's analysis of the density", "program": "our DFT code", "known_error": "In our tests on over 100 crystals, our DFT code's and VASP's mean charges of an element differed by 0.01 e in the median, and by about 0.3 e at most, in perchlorates, where our DFT code's match a calculation with all the electrons."}, "notes": ["A Bader charge is not an oxidation state: in a salt it's usually smaller, and in an alloy it also counts how the atoms share the space.", "Our own script averages the atoms' charges, and gives any maximum of the density on a bond between two like atoms of a non-metal or metalloid to those atoms.", "Electrons between the atoms, as in an electride, count as an atom's unless the density has a maximum there."], "structure": {"cell": {"a": 4.538, "b": 4.046, "c": 10.546}, "sites": [["La", "2a", 0, 0, 0], ["La", "2b", 0.5, 0, 0.2775], ["Rh", "2a", 0, 0, 0.7297], ["Cu", "2b", 0.5, 0, 0.57]], "relaxed_in": "r²SCAN", "starting_structure": "a calculated one from the Open Quantum Materials Database"}, "values": {"mean_charges_e": {"La": 1.24, "Rh": -1.47, "Cu": -1.01}, "mean_basin_volumes_Å3": {"La": 23.8, "Rh": 26.8, "Cu": 22.4}}, "ground_state": {"method": "r²SCAN", "program": "our DFT code", "energy_above_hull_meV_per_atom": 33, "magnetic_order": "none"}, "notes_on_the_results": {"notes": ["The remaining notes are on the crystal's structure and ground state.", "Another structure of this formula, one from Alexandria in space group P2_1/m, lies 17 meV per atom below the crystal."]}, "run_times": {"this_property": ["Our DFT code, r²SCAN single point with Bader charges (4 atoms, 2,352 k-points): 1.9 min on 4 vCPUs (Intel Xeon)."]}}